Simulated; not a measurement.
{"formula": "BaNiFeF7", "space_group": "Cc", "property": "orbital make-up of the electronic states", "method": {"name": "r²SCAN+U (U = 2.4 eV on Ni and 2.5 eV on Fe), with Löwdin's projections of the states", "program": "our DFT code", "known_error": "In our tests on eleven compounds of Cr to Ni, VASP's U, which acts on other orbitals than our DFT code's, gave the d states 1 to 9 points more of the valence edge, in one made the lowest empty state another band's, and moved the d states' centre up by up to 0.4 eV and the anion's p down by up to 0.6 in the five where those were compared, while another choice of orbitals often changes a share by 10 to 60% of itself."}, "notes": ["Our DFT code projects the states on free atoms' orbitals, made orthogonal by Löwdin's method, and our own script averages over energy, so counts and shares are approximate.", "A shell's centre is the mean energy of the middle 80% of its filled states, over all its element's atoms, and its marks are the means around their 10% and 90% points. Its count includes its share of the bonds, so a formally empty shell has one too.", "What a shell has below the lowest energy that is counted, as in the 2s bands of N, O and F, is left out, so its count can be short.", "Energies are from the valence-band top, and states are counted down to −12 eV, or −17 for Ba 5p. A shell may have gaps between its marks, so its centre is a mean and needn't be a level. Weight in a distant band can pull a mark far out, and the centre too.", "The U lowers the filled states of the shell that it acts on and raises the empty ones, so these figures depend on its size.", "The shares of the highest filled and the lowest empty state are means over any states that are degenerate with them. Those within 0.3 eV can differ, since a flatter band nearby can outweigh that state.", "The rest of the states lies in shells that aren't named, such as most elements' outer s, or in no orbital, as between the atoms. Most metals' empty p shells aren't projected on, so their neighbours' counts and shares take in part of that weight.", "The empty d shell of Ba is projected on for the shares, and not for the counts.", "The d shell of Ba is wide enough to take in part of the neighbours' states, so its weight in the filled states can be too high.", "These states are calculated without spin–orbit coupling, which would split Ba 5p.", "The remaining notes are on the crystal's structure and ground state.", "In our tests on five chlorides and bromides, the gap in r²SCAN with a U was up to 1.5 eV too narrow. We have tested no fluoride, whose gap may be several eV too narrow.", "r²SCAN+U can choose the wrong magnetic order, or give one to a crystal that really has none."], "values": {"filled_shells": {"Ba 5p": {"electrons_per_atom": 6.0, "centre_eV": -9.73, "lower_mark_eV": -9.9, "upper_mark_eV": -8.7}, "Ni 3d": {"electrons_per_atom": 8.1, "centre_eV": -1.56, "lower_mark_eV": -4.5, "upper_mark_eV": -0.1}, "Fe 3d": {"electrons_per_atom": 5.5, "centre_eV": -6.2, "lower_mark_eV": -7.4, "upper_mark_eV": -2.3}, "F 2p": {"electrons_per_atom": 5.7, "centre_eV": -3.08, "lower_mark_eV": -5.2, "upper_mark_eV": -1.2}}, "shares_within_0.3_eV_of_the_valence_band_top_percent": {"Ni 3d": 65, "F 2p": 33, "the rest": 1}, "shares_within_0.3_eV_of_the_conduction_band_bottom_percent": {"Fe 3d": 92, "F 2p": 7}, "shares_of_the_highest_filled_state_percent": {"Ni 3d": 61, "F 2p": 37, "the rest": 1}, "shares_of_the_lowest_empty_state_percent": {"Fe 3d": 93, "F 2p": 6}}, "structure": {"cell": {"a": 10.822, "b": 9.839, "c": 5.569, "beta": 117.77}, "sites": [["Ba", "4a", 0, 0.1808, 0], ["Ni", "4a", 0.1925, 0.3968, 0.6271], ["Fe", "4a", 0.3164, 0.1139, 0.8651], ["F", "4a", 0.0018, 0.3085, 0.507], ["F", "4a", 0.1271, 0.4415, 0.2412], ["F", "4a", 0.139, 0.0415, 0.7683], ["F", "4a", 0.2581, 0.2796, 0.9809], ["F", "4a", 0.2576, 0.2119, 0.5267], ["F", "4a", 0.3745, 0.0461, 0.2374], ["F", "4a", 0.3807, 0.4586, 0.7348]], "relaxed_in": "r²SCAN+U (U = 2.4 eV on Ni and 2.5 eV on Fe)", "starting_structure": "a calculated one from the Open Quantum Materials Database"}, "ground_state": {"method": "r²SCAN+U", "program": "our DFT code", "energy_above_hull_meV_per_atom": 12, "magnetic_order": "antiferromagnetic"}, "notes_on_the_results": {"notes": ["The highest energy at which Ba 5p holds most of the states is −9.51 eV, and the next band begins 1.95 eV above that."]}, "run_times": {"this_property": ["Our DFT code, r²SCAN+U single point with density of states, 2 runs (40 atoms, 45 k-points, 360-point k-mesh for the density of states, spin-polarised): 11 to 12 min each on 16 vCPUs (AMD EPYC).", "Of these, the runs added for the analysis of the shells (methods run: r²SCAN+U) used 3.0 vCPU-hours.", "Of these, the runs added for the analysis of the band edges (methods run: r²SCAN+U) used 3.1 vCPU-hours.", "A calculation may also rest on runs that weren't added for it."]}}